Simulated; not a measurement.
{"formula": "SrZn5", "space_group": "Pnma", "property": "surface energy and work function", "of": {"face": "(1 0 1)", "termination": "Sr, with Zn at 0.40 Å beneath it as cut"}, "method": {"name": "r²SCAN on a slab", "program": "dft", "known_error": "In our r²SCAN tests, work functions were 0.2 eV too low on average and up to 0.7 (37 faces of 16 crystals), and five elements' mean surface energies within 21% of measurement; compounds' are untested."}, "notes": ["The surface stress is rough: in our test on one face of a metal, it went from 0.8 to 1.9 N/m with the mesh and the thickness.", "The cut breaks 31.6 Sr–Zn (3.28 to 3.91 Å), 13.2 Zn–Zn (2.53 to 2.58 Å) and 5.3 Sr–Sr (3.95 Å) bonds per nm², for the two new faces together.", "The slab is bare and stoichiometric. A learned potential (PET-OMat) chose its cut and starting positions, from which r²SCAN relaxed it. A reconstruction may have been missed, and no other thickness was tried."], "structure": {"cell": {"a": 12.963, "b": 5.213, "c": 6.65}, "sites": [["Sr", "4c", 0.089, 0.25, 0.1407], ["Zn", "4c", 0.2877, 0.25, 0.8323], ["Zn", "4c", 0.2923, 0.25, 0.4495], ["Zn", "4c", 0.48, 0.25, 0.9071], ["Zn", "8d", 0.1446, -0.0002, 0.648]], "relaxed_in": "r²SCAN", "starting_structure": "a measured one from the Crystallography Open Database", "slab": {"atoms": 48, "thickness_A": 11.8, "surface_cell": {"a": 5.21, "b": 14.57, "gamma": 90.0}}}, "values": {"surface_energy_J_per_m2": 0.88, "work_function_eV": 3.06, "tensile_surface_stress_averaged_over_directions_N_per_m": 0.9, "outer_atoms_move_out_from_slab_middle_A": {"Sr": -0.14}}, "ground_state": {"method": "r²SCAN", "program": "dft", "energy_above_hull_meV_per_atom": 0, "magnetic_order": "none"}, "run_times": {"this_property": ["The learned potential PET-OMat, first guess at the structure, which DFT may not use (24 atoms): 10 s on 4 vCPUs (AMD EPYC).", "The learned potential PET-OMat, screening and relaxations of candidate slabs, 3 runs (at most 112 atoms): from 54 s (1 face) to 4.3 min (12 faces) on 16 vCPUs (AMD EPYC), summing to 6.9 min.", "r²SCAN relaxation in a fixed cell (48 atoms, 21 k-points, cell with vacuum, 5 steps): 5 s on one H100 GPU.", "r²SCAN relaxation in a fixed cell, 4 runs (cell with vacuum): from 74 s (48 atoms, 21 k-points, 4 steps) to 4.4 min (48 atoms, 24 k-points, 5 steps) on 16 vCPUs (Intel Xeon), summing to 8.7 min.", "r²SCAN single point, 9 runs: from 61 s (24 atoms, 495 k-points) to 2.9 min (48 atoms, 55 k-points, cell with vacuum) on 16 vCPUs (Intel Xeon), summing to 16 min.", "Together these used 8.5 vCPU-hours and 5 s of an H100.", "These runs were for 5 cuts of its faces together."]}}